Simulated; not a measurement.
{"formula": "La2RuAg", "space_group": "Amm2", "property": "Bader charges", "method": {"name": "r²SCAN, with Bader's analysis of the density", "program": "our DFT code", "known_error": "In our tests on over 100 crystals, our DFT code's and VASP's mean charges of an element differed by 0.01 e in the median, and by about 0.3 e at most, in perchlorates, where our DFT code's match a calculation with all the electrons."}, "notes": ["Sites are numbered by element in the order of the structure's list, and are given only where an element's atoms differ by 0.05 e or more.", "A Bader charge is not an oxidation state: in a salt it's usually smaller, and in an alloy it also counts how the atoms share the space.", "Our own script averages the atoms' charges, and gives any maximum of the density on a bond between two like atoms of a non-metal or metalloid to those atoms.", "Electrons between the atoms, as in an electride, count as an atom's unless the density has a maximum there."], "structure": {"cell": {"a": 4.329, "b": 4.284, "c": 11.346}, "sites": [["La", "2a", 0, 0, 0], ["La", "2b", 0.5, 0, 0.2982], ["Ru", "2a", 0, 0, 0.7938], ["Ag", "2b", 0.5, 0, 0.5969]], "relaxed_in": "r²SCAN", "starting_structure": "a calculated one from the Alexandria database"}, "values": {"mean_charges_e": {"La": 1.17, "Ru": -1.26, "Ag": -1.09}, "charges_of_unlike_sites_e": {"La1": 1.08, "La2": 1.27}, "mean_basin_volumes_Å3": {"La": 24.5, "Ru": 27.5, "Ag": 28.9}}, "ground_state": {"method": "r²SCAN", "program": "our DFT code", "energy_above_hull_meV_per_atom": 31, "magnetic_order": "none"}, "run_times": {"this_property": ["Our DFT code, r²SCAN single point with Bader charges (4 atoms, 2,112 k-points): 62 s on 4 vCPUs (AMD EPYC)."]}}